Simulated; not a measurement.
{"formula": "Na3Cr2US6", "space_group": "C2/m", "property": "Bader charges", "method": {"name": "r²SCAN, with Bader's analysis of the density", "program": "our DFT code", "known_error": "In our tests on over 100 crystals, our DFT code's and VASP's mean charges of an element differed by 0.01 e in the median, and by about 0.3 e at most, in perchlorates, where our DFT code's match a calculation with all the electrons."}, "notes": ["A Bader charge is not an oxidation state: in a salt it's usually smaller, and in an alloy it also counts how the atoms share the space.", "Our own script averages the atoms' charges, and gives any maximum of the density on a bond between two like atoms of a non-metal or metalloid to those atoms.", "Electrons between the atoms, as in an electride, count as an atom's unless the density has a maximum there.", "The values leave out spin–orbit coupling.", "The remaining notes are on the crystal's structure and ground state.", "A partly filled 5f shell has several states in r²SCAN, and a calculation can end in one that is up to 0.1 eV per atom above the lowest, with another gap and another ranking of the magnetic orders.", "The ground state's moments on uranium are the spins alone, without the orbital moments that spin–orbit coupling brings. The real moments on uranium, and their order, may be quite different, or they may vanish.", "r²SCAN puts the filled 5f levels of uranium too high and the empty ones too low, which can close a gap, and then makes its magnetic order unreliable.", "r²SCAN can give a metal moments that are too large, or that the real one lacks, and can choose the wrong order.", "r²SCAN puts the magnetic metals Cr, Fe and Co too low in energy beside many of their compounds, so this crystal's energy above the hull may be too high."], "caution": "The crystal's structure or ground state is in some doubt; see the notes after the results.", "values": {"mean_charges_e": {"Na": 0.86, "Cr": 1.36, "U": 2.04, "S": -1.22}, "mean_basin_volumes_Å3": {"Na": 9.1, "Cr": 10.6, "U": 19.4, "S": 28.4}}, "structure": {"cell": {"a": 6.447, "b": 11.172, "c": 6.961, "beta": 108.13}, "sites": [["Na", "2a", 0, 0, 0], ["Na", "4g", 0, 0.3373, 0], ["Cr", "4h", 0, 0.1671, 0.5], ["U", "2d", 0, 0.5, 0.5], ["S", "4i", 0.2129, 0, 0.7142], ["S", "8j", 0.2512, 0.3205, 0.7135]], "relaxed_in": "r²SCAN", "starting_structure": "a calculated one from the Alexandria database"}, "ground_state": {"method": "r²SCAN", "program": "our DFT code", "energy_above_hull_meV_per_atom": 26, "magnetic_order": "ferromagnetic", "kind_of_order_is_decided_in_this_method": false}, "notes_on_the_results": {"notes": ["The remaining notes are on the crystal's structure and ground state.", "The magnetic order is undecided, since the lowest states are too close to rank with confidence.", "The ground state's bands, in r²SCAN, touch or overlap only slightly, and that functional can close a real gap.", "Spin–orbit coupling takes the ground state's density of states at the Fermi level from 0.08 to 0.11 per eV per atom."]}, "run_times": {"this_property": ["Our DFT code, r²SCAN single point with Bader charges (12 atoms, 450 k-points, spin-polarised): 1.8 min on 16 vCPUs (Intel Xeon)."]}}